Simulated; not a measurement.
{"formula": "ZrRhSn", "space_group": "P-62m", "property": "Mössbauer parameters", "of": {"nucleus": "119Sn"}, "method": {"name": "r²SCAN", "program": "dft", "known_error": "In our tests its isomer shifts missed 27 measured ones by 0.12 mm/s on average, and its splittings were typically a quarter off, and too large for tin(II)."}, "notes": ["The parameters are for atoms at rest. Velocities are for the γ ray of 23.87 keV. The splitting has the sign of eQVzz, for the excited level's tabulated quadrupole moment Q of −132 mb (Stone, IAEA, INDC(NDS)-0833, 2021).", "The isomer shift is against CaSnO₃ or SnO₂, from the density at the nucleus by a straight line that is fitted to the measured shifts of 27 sites. How well it ranks similar crystals hasn't been tested.", "Spin–orbit coupling is left out, which can move the gradients at and beside Sn. In our tests it moved some heavy elements' by next to nothing, and Bi's in Bi₂Se₃ by over half.", "The remaining notes are on the crystal's structure and ground state.", "A real form can lie above another if it is made at high pressure or temperature. DFT can also misrank two forms, as r²SCAN puts rutile above anatase, and hcp Co above bcc."], "structure": {"cell": {"a": 7.336, "c": 3.672}, "sites": [["Zr", "3f", 0.3976, 0, 0], ["Rh", "1a", 0, 0, 0], ["Rh", "2d", "1/3", "2/3", 0.5], ["Sn", "3g", 0.733, 0, 0.5]], "relaxed_in": "r²SCAN", "starting_structure": "a calculated one from the Materials Project"}, "values": {"sites": {"Sn": {"isomer_shift_mm_per_s": 1.5, "quadrupole_splitting_mm_per_s": 0.41, "Vzz_1e21_V_per_m2": -4.87, "asymmetry": 0.36, "Vzz_axis": "at right angles to c"}}}, "ground_state": {"method": "r²SCAN", "program": "dft", "energy_above_hull_meV_per_atom": 13, "magnetic_order": "none"}, "notes_on_the_results": {"notes": ["By Löwdin's projections, Sn's valence shell holds 1.30 s and 3.01 p electrons, of which the p orbital along the axis of Vzz holds 1.07 electrons, and the two across it 0.97 each on average. These counts move charge from anions to cations, so they compare only between sites with like neighbours, and to about 0.03 electron. In our tests an imbalance of under 0.2 electron followed the gradient poorly. In a few test crystals an s electron was worth about +3.6 mm/s of shift, and a p electron −0.4.", "The remaining notes are on the crystal's structure and ground state.", "The crystal lies 13 meV per atom above another structure of this formula, one from the Materials Project in space group P-62c."]}, "run_times": {"this_property": ["r²SCAN single point with electric field gradients (9 atoms, 2,662 k-points): 23 s on 16 vCPUs (AMD EPYC).", "r²SCAN single point with electric field gradients (9 atoms, 1,377 k-points): 28 s on 4 vCPUs (AMD EPYC).", "r²SCAN single point (9 atoms, 686 k-points): 33 s on 4 vCPUs (AMD EPYC).", "Together these used 10 vCPU-minutes."]}}